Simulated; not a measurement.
{"formula": "PuSnCl5", "space_group": "P2_1/m", "property": "band gap", "method": {"name": "HSE06, without phonons or spin–orbit coupling", "program": "dft", "known_error": "We have no test on such magnets, and in our tests on four magnetic dioxides of actinides HSE06 missed the measured gap by 0.3 eV on average."}, "notes": ["Spin–orbit coupling, which is left out, splits a partly filled f shell, and may change this gap markedly.", "Coordinates of k are in the reciprocal axes of the conventional cell.", "The remaining notes are on the crystal's structure and ground state.", "A partly filled 5f shell has several states in r²SCAN, and a calculation can end in one that is up to 0.1 eV per atom above the lowest, with another gap and another ranking of the magnetic orders.", "r²SCAN puts the filled 5f levels of plutonium too high and the empty ones too low, so the real gap may be much wider than r²SCAN's, as it was by 1.5 to 2 eV in our tests of three dioxides.", "r²SCAN+rVV10 can choose the wrong magnetic order, or give one to a crystal that really has none."], "caution": "The crystal's structure or ground state is in some doubt; see the notes after the results.", "structure": {"cell": {"a": 7.194, "b": 4.28, "c": 12.416, "beta": 88.66}, "sites": [["Pu", "2e", 0.0647, 0.25, 0.1567], ["Sn", "2e", 0.5704, 0.25, 0.6454], ["Cl", "2e", 0.1502, 0.25, 0.7785], ["Cl", "2e", 0.143, 0.25, 0.3734], ["Cl", "2e", 0.4396, 0.25, 0.1675], ["Cl", "2e", 0.6519, 0.25, 0.4303], ["Cl", "2e", 0.8186, 0.25, 0.9791]], "relaxed_in": "r²SCAN+rVV10", "starting_structure": "a calculated one from the Alexandria database"}, "values": {"band_gap_eV": 3.21, "gap_type": "direct", "valence_top_at": "zone-boundary point k = (0.5, 0.5, 0)", "conduction_bottom_at": "zone-boundary point k = (0.5, 0.5, 0)", "least_direct_gap_eV": 3.21, "band_gap_with_spin_orbit_eV": null}, "ground_state": {"method": "r²SCAN+rVV10", "program": "dft", "energy_above_hull_meV_per_atom": 76, "band_gap_eV": 0.82, "band_gap_with_spin_orbit_eV": 0.69, "magnetic_order": "ferromagnetic", "kind_of_order_is_decided_in_this_method": false}, "notes_on_the_results": {"notes": ["Both edges belong to the majority spin.", "The conduction bands are as low at a point near k = (0.5, 0.46, 0.5), to within 0.01 eV.", "HSE06 with spin–orbit coupling isn't set up here for magnets. The change that the coupling makes in r²SCAN+rVV10 would leave a gap of 3.07 eV, but what it does to this partly filled shell there needn't hold in HSE06.", "The remaining notes are on the crystal's structure and ground state.", "The ground state's moments on plutonium are the spins alone, without the orbital moments that spin–orbit coupling brings. The real moments on plutonium, and their order, may be quite different, or they may vanish.", "The magnetic order is undecided, since the lowest states are too close to rank with confidence."]}, "run_times": {"this_property": ["HSE06 single point with band energies, 2 runs (14 atoms, 30 k-points, bands at 7 k-points, spin-polarised): 11 to 30 min each on 16 vCPUs (Intel Xeon).", "PBEsol+U single point, 2 runs (14 atoms, 6 k-points, spin-polarised): 26 to 27 s each on 4 vCPUs (Intel Xeon).", "PBEsol+U search for the lowest filling of the orbitals (14 atoms, 6 k-points, spin-polarised, light settings): 2.8 min on 4 vCPUs (Intel Xeon).", "Together these used 11 vCPU-hours."]}}